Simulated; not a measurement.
{"formula": "MgZn2(AsO4)2", "space_group": "P2_1/c", "property": "point defect", "of": {"defect": "interstitial H"}, "method": {"name": "HSE06 supercell at one k-point, with the atoms held where r²SCAN left them after a search in PBEsol, and corrected for its size", "program": "VASP 6.6.1, with our DFT code for the band gap and the permittivities, and pydefect 0.10.1 for the correction"}, "notes": ["Charges from +1 to −1 were calculated, in a supercell of 78 atoms whose images lie 9.9 Å apart. There, at one mean-value k-point, away from Γ, VASP relaxed eleven defect structures with PBEsol, and then, with r²SCAN, the best at each charge that the defect held. A relaxation stops, often at its first step in the second functional, once it is predicted to gain under 4 meV more in the first or 8 meV in the second, and that gain is counted. One that runs out of steps may have up to 50 meV left. The size correction (after Kumagai and Oba) uses a static permittivity of 6.4 to 8.3 by axis.", "Only its likeliest places were calculated, so a lower one may have been missed. Only the nearest neighbours are listed, so longer bonds may be left out.", "The remaining notes are on the crystal's structure and ground state.", "The gap in r²SCAN is typically 20 to 30% too narrow, by our tests."], "caution": "Some of these results are doubtful; see the notes after them.", "values": {"host_band_gap_eV": 4.89, "stable_charges": [1, -1], "transition_levels": [{"charges": "+1/-1", "above_valence_band_eV": 3.83, "below_conduction_band_eV": 1.06}]}, "structure": {"cell": {"a": 5.296, "b": 8.401, "c": 8.871, "beta": 119.76}, "sites": [["Mg", "2a", 0, 0, 0], ["Zn", "4e", 0.0175, 0.1388, 0.6127], ["As", "4e", 0.3536, 0.6939, 0.3062], ["O", "4e", 0.1762, 0.6278, 0.7436], ["O", "4e", 0.2132, 0.5668, 0.1357], ["O", "4e", 0.2753, 0.6365, 0.4595], ["O", "4e", 0.2847, 0.1982, 0.1155]], "relaxed_in": "r²SCAN", "starting_structure": "a calculated one from the Materials Project"}, "ground_state": {"method": "r²SCAN", "program": "our DFT code", "energy_above_hull_meV_per_atom": 0, "magnetic_order": "none"}, "notes_on_the_results": {"notes": ["VASP then ran HSE06 on four of the defect's structures and on the perfect cell, with the atoms held. Those are the states that were stable in r²SCAN or might become so, and the hybrid hasn't tested any other charge. The valence-band top is the perfect cell's highest level, moved by r²SCAN's step from its k-point to the true top, and the gap of 4.9 eV is HSE06's by our DFT code.", "As the Fermi level rises through the gap, the defect's charge goes from +1 to −1. (+1/−1) lies 3.83 eV above the valence-band top and 1.06 eV below the conduction-band bottom. It takes more than one electron at once (negative U), and there the charge 0 lies 0.36 eV higher.", "Counting from the valence-band top, the study from r²SCAN's energies, in the same gap, has (+1/−1) at 3.72 eV.", "At a charge of +1, it has 1 O at 1.03 Å. At a charge of −1, it has 1 O at 0.97 Å, and one O atom has moved 1.2 Å off its site.", "In r²SCAN the lowest state at a charge of −1 came from the proton's own structure, and lies 0.80 eV below the best from the other starting structures. From +1 to that state the H stays bonded to O, and one As–O bond lengthens from 1.80 to 2.77 Å.", "HSE06 often makes so wide a gap too narrow, by a few tenths of an eV or, in the widest, by over 2 eV, so levels may lie further from one edge or both than is given, and one just inside the true gap may be missed."], "on_the_method": {"known_error": "This sort of defect wasn't checked systematically, but donors' levels deeper than 0.1 eV were 0.3 eV from measured ones on average, and anion vacancies' 0.5 eV."}}, "run_times": {"this_property": ["Our DFT code, r²SCAN single point (26 atoms, 36 k-points): 28 s on 4 vCPUs (Intel Xeon).", "Our DFT code, HSE06 single point with band energies (26 atoms, 20 k-points, bands at 4 k-points): 2.4 min on 16 vCPUs (Intel Xeon).", "Our DFT code, r²SCAN single point with band energies (26 atoms, 60 k-points, bands at 4 k-points): 6 s on 16 vCPUs (AMD EPYC).", "Our DFT code, r²SCAN DFPT Γ-point phonons, permittivity and Born charges with their ground state (26 atoms, 36 k-points, further k-points of its own for the field's response): 1.9 min on 16 vCPUs (Intel Xeon).", "pydefect, finite-size charge corrections, 15 runs: 2 to 3 s each on 4 vCPUs (AMD EPYC), summing to 36 s.", "Its runs, timed or not, include those on the perfect crystal, and the semilocal search for the defect's structures."]}}